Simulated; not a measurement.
{"series": "Crystals in Pm-3m with 1 Sc and 1 X in the primitive cell (further candidates)", "what_changes": "the element X, and at times its site or the structure's type", "about": "These values are gathered from the members' own records, and the series may have further members that aren't given here. A pair of members is compared in the methods that have both. The methods disagree on it if two put it in opposite orders, each by more than any stated margin, and it's otherwise too close to tell if one is within that margin. Signs are counted likewise. A percentage is null where the mean size is within the margin. Agreement between methods doesn't show that they're right.", "quantities": [{"quantity": "the mean ρλ at 295 K, in 1e-16 Ω m²", "methods_and_checks": ["Plane-wave PAW DFT, on perfect crystals, each at its functional's own 0 K lattice."], "members": [{"member": "ScNi (space group Pm-3m)", "note": "In HSE06 the program warned of a possible lower state, with a gap or unpaired spins, though true metals can get that warning too. A search of the primitive cell found one 54 meV an atom lower, with moments of up to 0.69 µB and a lower symmetry than the crystal's. All other HSE06 values here are of the higher state. In HSE06 the lower one's mean ρλ is 9.96e-16 Ω m², or 1.39 times the higher one's. Hybrids tend to overstate metals' magnetism, and no finer mesh was tried, so the real crystal may have no such state.", "r²SCAN": 7.18, "PBEsol": 7.12, "RPBE": 7.46, "r²SCAN with spin–orbit coupling": 7.19, "LAK": 7.15, "TASK": 7.18, "HSE06": 7.19}, {"member": "ScCu (space group Pm-3m)", "note": "In HSE06 the program warned of a possible lower state, with a gap or unpaired spins, though true metals can get that warning too. A search of the primitive cell found none.", "r²SCAN": 9.32, "PBEsol": 9.51, "RPBE": 9.98, "r²SCAN with spin–orbit coupling": 9.34, "LAK": 8.87, "TASK": 8.96, "HSE06": 9.0}, {"member": "ScRu (space group Pm-3m)", "note": "In HSE06 the program warned of a possible lower state, with a gap or unpaired spins, though true metals can get that warning too. A search of the primitive cell found none.", "r²SCAN": 6.52, "PBEsol": 6.14, "RPBE": 6.45, "r²SCAN with spin–orbit coupling": 6.62, "LAK": 6.71, "TASK": 6.56, "HSE06": 7.26}, {"member": "ScPd (space group Pm-3m)", "note": "In RPBE the program warned that its phonons hadn't converged with their meshes. In HSE06 the program warned of a possible lower state, with a gap or unpaired spins, though true metals can get that warning too. A search of the primitive cell found none.", "r²SCAN": 7.85, "PBEsol": 7.6, "RPBE": 8.11, "r²SCAN with spin–orbit coupling": 7.93, "LAK": 7.84, "TASK": 7.86, "HSE06": 7.82}, {"member": "ScAg (space group Pm-3m)", "note": "In HSE06 the program warned of a possible lower state, with a gap or unpaired spins, though true metals can get that warning too. A search of the primitive cell found none.", "r²SCAN": 9.86, "PBEsol": 10.1, "RPBE": 10.7, "r²SCAN with spin–orbit coupling": 9.95, "LAK": 9.53, "TASK": 9.7, "HSE06": 9.4}], "agreement": {"margin": 0.05, "all methods": {"on_each_member's_sign": {"agree": 5, "disagree": 0}, "on_each_pair's_order": {"agree": 9, "disagree": 1}}, "PBEsol against r²SCAN": {"on_each_member's_sign": {"agree": 5, "disagree": 0}, "on_each_pair's_order": {"agree": 10, "disagree": 0}, "mean_difference": -0.052, "mean_absolute_difference_as_percent_of_the_mean_size": 2.7, "mean_absolute_difference_in_changes_between_members_as_percent_of_their_mean_size": 19.0}, "RPBE against r²SCAN": {"on_each_member's_sign": {"agree": 5, "disagree": 0}, "on_each_pair's_order": {"agree": 10, "disagree": 0}, "mean_difference": 0.394, "mean_absolute_difference_as_percent_of_the_mean_size": 5.2, "mean_absolute_difference_in_changes_between_members_as_percent_of_their_mean_size": 25.2}, "r²SCAN with spin–orbit coupling against r²SCAN": {"on_each_member's_sign": {"agree": 5, "disagree": 0}, "on_each_pair's_order": {"agree": 10, "disagree": 0}, "mean_difference": 0.06, "mean_absolute_difference_as_percent_of_the_mean_size": 0.7, "mean_absolute_difference_in_changes_between_members_as_percent_of_their_mean_size": 2.8}, "LAK against r²SCAN": {"on_each_member's_sign": {"agree": 5, "disagree": 0}, "on_each_pair's_order": {"agree": 10, "disagree": 0}, "mean_difference": -0.126, "mean_absolute_difference_as_percent_of_the_mean_size": 2.5, "mean_absolute_difference_in_changes_between_members_as_percent_of_their_mean_size": 18.1}, "TASK against r²SCAN": {"on_each_member's_sign": {"agree": 5, "disagree": 0}, "on_each_pair's_order": {"agree": 10, "disagree": 0}, "mean_difference": -0.094, "mean_absolute_difference_as_percent_of_the_mean_size": 1.4, "mean_absolute_difference_in_changes_between_members_as_percent_of_their_mean_size": 11.0}, "HSE06 against r²SCAN": {"on_each_member's_sign": {"agree": 5, "disagree": 0}, "on_each_pair's_order": {"agree": 9, "disagree": 1}, "mean_difference": -0.012, "mean_absolute_difference_as_percent_of_the_mean_size": 3.8, "mean_absolute_difference_in_changes_between_members_as_percent_of_their_mean_size": 31.0}}}, {"quantity": "the bulk's mean phonon-limited resistivity at 295 K, in µΩ cm", "methods_and_checks": ["Plane-wave PAW DFT, on perfect crystals, each at its functional's own 0 K lattice. The linearised Boltzmann equation was solved with harmonic phonons and their couplings from density-functional perturbation theory. It leaves out thermal expansion, anharmonicity, defects, and scattering by other electrons or by spins. A mean resistivity is that of the mean conductivity. A mean free path is the Fermi surface's ρλ over the resistivity, unless it's weighted by the current. This method missed its lab check. At room temperature the main method differed from the measured phonon-limited resistivities of 10 compounds by a factor of 1.6 on average (7 too low). Studies of one compound can differ by 70%. It differed from 16 less certain values, most of which include defects' resistance, by a factor of 1.9 on average (15 too low)."], "members": [{"member": "ScNi (space group Pm-3m)", "r²SCAN": 8.29, "PBEsol": 8.18, "RPBE": 8.42}, {"member": "ScCu (space group Pm-3m)", "r²SCAN": 22.6, "PBEsol": 21.2, "RPBE": 19.3}, {"member": "ScRu (space group Pm-3m)", "r²SCAN": 6.7, "PBEsol": 8.11, "RPBE": 8.56, "r²SCAN with spin–orbit coupling": 7.09}, {"member": "ScPd (space group Pm-3m)", "note": "In RPBE the program warned that its phonons hadn't converged with their meshes.", "r²SCAN": 10.2, "PBEsol": 11.6, "RPBE": 10.4, "r²SCAN with spin–orbit coupling": 10.6}, {"member": "ScAg (space group Pm-3m)", "r²SCAN": 19.2, "PBEsol": 21.1, "RPBE": 18.4, "r²SCAN with spin–orbit coupling": 20.2}], "agreement": {"margin": 0.05, "all methods": {"on_each_member's_sign": {"agree": 5, "disagree": 0}, "on_each_pair's_order": {"agree": 9, "disagree": 1}}, "PBEsol against r²SCAN": {"on_each_member's_sign": {"agree": 5, "disagree": 0}, "on_each_pair's_order": {"agree": 10, "disagree": 0}, "mean_difference": 0.64, "mean_absolute_difference_as_percent_of_the_mean_size": 9.3, "mean_absolute_difference_in_changes_between_members_as_percent_of_their_mean_size": 19.0}, "RPBE against r²SCAN": {"on_each_member's_sign": {"agree": 5, "disagree": 0}, "on_each_pair's_order": {"agree": 9, "disagree": 1}, "mean_difference": -0.382, "mean_absolute_difference_as_percent_of_the_mean_size": 9.4, "mean_absolute_difference_in_changes_between_members_as_percent_of_their_mean_size": 26.5}, "r²SCAN with spin–orbit coupling against r²SCAN": {"on_each_member's_sign": {"agree": 3, "disagree": 0}, "on_each_pair's_order": {"agree": 3, "disagree": 0}, "mean_difference": 0.597, "mean_absolute_difference_as_percent_of_the_mean_size": 5.0, "mean_absolute_difference_in_changes_between_members_as_percent_of_their_mean_size": 4.9}}}, {"quantity": "the mean resistivity of a 10 nm square line with diffuse walls at 295 K, in µΩ cm", "methods_and_checks": ["Plane-wave PAW DFT, on perfect crystals, each at its functional's own 0 K lattice. Each film or square line is a flawless single crystal at 295 K, with the bulk's bands, and with walls that are assumed to scatter every electron diffusely. Grain boundaries, liners, surface states and confinement are left out, so the narrowest widths only show that model's limit. It's solved in the relaxation-time approximation, in which each state takes the transport time of the nearest patch of the Fermi surface in the bulk's full Boltzmann solution for scattering by phonons. A mean is over 192 evenly spread orientations, as for long grains in series. This model passed its lab check on elemental metals' films. With diffuse faces the main method differed from 16 measured rises in resistivity of thin single-crystal films, of 6 elemental metals and nearly all from one laboratory, by 39% on average (12 too low), where our limit for passing is 50%, and gave about half of the one magnet's. It differed from 12 less certain values by a factor of 1.5 on average. An earlier study of this model missed a stricter limit on more films. Lines are unchecked. No compound has a firm check."], "members": [{"member": "ScNi (space group Pm-3m)", "r²SCAN": 15.4, "PBEsol": 15.2, "RPBE": 15.8}, {"member": "ScCu (space group Pm-3m)", "r²SCAN": 31.3, "PBEsol": 30.2, "RPBE": 28.8}, {"member": "ScRu (space group Pm-3m)", "r²SCAN": 13.8, "PBEsol": 14.8, "RPBE": 15.6, "r²SCAN with spin–orbit coupling": 14.2}, {"member": "ScPd (space group Pm-3m)", "note": "In RPBE the program warned that its phonons hadn't converged with their meshes.", "r²SCAN": 18.0, "PBEsol": 19.1, "RPBE": 18.4, "r²SCAN with spin–orbit coupling": 18.4}, {"member": "ScAg (space group Pm-3m)", "r²SCAN": 28.6, "PBEsol": 30.7, "RPBE": 28.8, "r²SCAN with spin–orbit coupling": 29.6}], "agreement": {"margin": 0.2, "all methods": {"on_each_member's_sign": {"agree": 5, "disagree": 0}, "on_each_pair's_order": {"agree": 8, "disagree": 1, "too_close_to_tell": 1}}, "PBEsol against r²SCAN": {"on_each_member's_sign": {"agree": 5, "disagree": 0}, "on_each_pair's_order": {"agree": 9, "disagree": 1}, "mean_difference": 0.58, "mean_absolute_difference_as_percent_of_the_mean_size": 5.1, "mean_absolute_difference_in_changes_between_members_as_percent_of_their_mean_size": 16.0}, "RPBE against r²SCAN": {"on_each_member's_sign": {"agree": 5, "disagree": 0}, "on_each_pair's_order": {"agree": 8, "disagree": 0, "too_close_to_tell": 2}, "mean_difference": 0.06, "mean_absolute_difference_as_percent_of_the_mean_size": 4.9, "mean_absolute_difference_in_changes_between_members_as_percent_of_their_mean_size": 18.3}, "r²SCAN with spin–orbit coupling against r²SCAN": {"on_each_member's_sign": {"agree": 3, "disagree": 0}, "on_each_pair's_order": {"agree": 3, "disagree": 0}, "mean_difference": 0.6, "mean_absolute_difference_as_percent_of_the_mean_size": 3.0, "mean_absolute_difference_in_changes_between_members_as_percent_of_their_mean_size": 4.1}}}]}